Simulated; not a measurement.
{"formula": "Na2YAcSe4", "space_group": "P2/m", "property": "orbital make-up of the electronic states", "method": {"name": "r²SCAN+rVV10, with Löwdin's projections of the states", "program": "our DFT code", "known_error": "In our tests on 61 crystals, our DFT code and VASP agreed within 0.05 eV on a centre and 1 point on a share nine times in ten, but another choice of orbitals often changes a share by 10 to 60% of itself, and typically moves a centre by 0.1 eV, or by 0.3 for an early metal's d and 0.7 for a metal's p."}, "notes": ["Our DFT code projects the states on free atoms' orbitals, made orthogonal by Löwdin's method, and our own script averages over energy, so counts and shares are approximate.", "A shell's centre is the mean energy of the middle 80% of its filled states, over all its element's atoms, and its marks are the means around their 10% and 90% points. Its count includes its share of the bonds, so a formally empty shell has one too.", "The shares of the highest filled and the lowest empty state are means over any states that are degenerate with them. Those within 0.3 eV can differ, since a flatter band nearby can outweigh that state.", "The rest of the states lies in shells that aren't named, such as most elements' outer s, or in no orbital, as between the atoms. Most metals' empty p shells aren't projected on, so their neighbours' counts and shares take in part of that weight.", "The d shells of Y and Ac are wide enough to take in part of the neighbours' states, so their weight in the filled states can be too high.", "The f shell of Ac is empty in the free atom, so its count is mixed in from other states, and its weight in the filled states depends much on the projection.", "These states are calculated without spin–orbit coupling, which would split Se 4p.", "The remaining notes are on the crystal's structure and ground state.", "The gap in r²SCAN+rVV10 is typically 20 to 30% too narrow, by our tests.", "With spin–orbit coupling a gap in r²SCAN+rVV10 is usually too narrow, so it needn't be nearer the real one than the gap without."], "values": {"filled_shells": {"Y 4d": {"electrons_per_atom": 1.7, "centre_eV": null, "lower_mark_eV": null, "upper_mark_eV": -0.8}, "Ac 6d": {"electrons_per_atom": 1.9, "centre_eV": null, "lower_mark_eV": null, "upper_mark_eV": -0.8}, "Ac 5f": {"electrons_per_atom": 0.5, "centre_eV": -2.06, "lower_mark_eV": -10.5, "upper_mark_eV": -0.3}, "Se 4p": {"electrons_per_atom": 4.8, "centre_eV": -1.33, "lower_mark_eV": -2.5, "upper_mark_eV": -0.4}}, "shares_within_0.3_eV_of_the_valence_band_top_percent": {"Se 4p": 91, "Ac 5f": 4, "Ac 6d": 1, "Y 4d": 1, "the rest": 3}, "shares_within_0.3_eV_of_the_conduction_band_bottom_percent": {"Y 4d": 46, "Ac 6d": 35, "Se 4p": 10, "Ac 5f": 1, "the rest": 9}, "shares_of_the_highest_filled_state_percent": {"Se 4p": 93, "Ac 5f": 5, "the rest": 2}, "shares_of_the_lowest_empty_state_percent": {"Y 4d": 47, "Ac 6d": 36, "Se 4p": 9, "the rest": 8}}, "structure": {"cell": {"a": 7.32, "b": 4.298, "c": 7.47, "beta": 109.84}, "sites": [["Na", "1a", 0, 0, 0], ["Na", "1f", 0, 0.5, 0.5], ["Y", "1e", 0.5, 0.5, 0], ["Ac", "1g", 0.5, 0, 0.5], ["Se", "2m", 0.2638, 0, 0.7704], ["Se", "2n", 0.2552, 0.5, 0.233]], "relaxed_in": "r²SCAN+rVV10", "starting_structure": "a calculated one from the Alexandria database"}, "ground_state": {"method": "r²SCAN+rVV10", "program": "our DFT code", "energy_above_hull_meV_per_atom": 24, "magnetic_order": "none"}, "notes_on_the_results": {"notes": ["Part of Y 4d lies far down, among the s bands, which pull its lower mark down to −10.0 eV, and can pull its centre too, which comes out at −2.34 eV, so neither is given as a value.", "Part of Ac 6d lies far down, among the s bands, which pull its lower mark down to −11.4 eV, and can pull its centre too, which comes out at −3.00 eV, so neither is given as a value.", "Energies are from the valence-band top, and states are counted down to −12 eV, or −17 for Y 4d, Ac 6d and Se 4p. A shell may have gaps between its marks, so its centre is a mean and needn't be a level. Weight in a distant band can pull a mark far out, and the centre too."]}, "run_times": {"this_property": ["Our DFT code, r²SCAN+rVV10 single point with density of states (8 atoms, 96 k-points, 832-point k-mesh for the density of states): 49 s on 16 vCPUs (Intel Xeon)."]}}